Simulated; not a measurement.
{"formula": "Lu6Ge4O17", "space_group": "P2/c", "property": "Bader charges", "method": {"name": "r²SCAN, with Bader's analysis of the density", "program": "our DFT code", "known_error": "In our tests on over 100 crystals, our DFT code's and VASP's mean charges of an element differed by 0.01 e in the median, and by about 0.3 e at most, in perchlorates, where our DFT code's match a calculation with all the electrons."}, "notes": ["Sites are numbered by element in the order of the structure's list, and are given only where an element's atoms differ by 0.05 e or more.", "A Bader charge is not an oxidation state: in a salt it's usually smaller, and in an alloy it also counts how the atoms share the space.", "Our own script averages the atoms' charges, and gives any maximum of the density on a bond between two like atoms of a non-metal or metalloid to those atoms.", "The remaining notes are on the crystal's structure and ground state.", "The gap in r²SCAN is typically 20 to 30% too narrow, by our tests."], "structure": {"cell": {"a": 10.89, "b": 6.868, "c": 10.528, "beta": 111.58}, "sites": [["Lu", "4g", 0.073, 0.1617, 0.4266], ["Lu", "4g", 0.3304, 0.4053, 0.6946], ["Lu", "4g", 0.4515, 0.2533, 0.0256], ["Ge", "4g", 0.117, 0.3613, 0.8967], ["Ge", "4g", 0.2764, 0.0761, 0.229], ["O", "2e", 0, 0.5296, 0.25], ["O", "4g", 0.0549, 0.1558, 0.9488], ["O", "4g", 0.1286, 0.1426, 0.2482], ["O", "4g", 0.1461, 0.4477, 0.5128], ["O", "4g", 0.2573, 0.1122, 0.6119], ["O", "4g", 0.2597, 0.3239, 0.8623], ["O", "4g", 0.344, 0.2764, 0.1722], ["O", "4g", 0.4005, 0.0222, 0.3872], ["O", "4g", 0.4855, 0.4229, 0.6126]], "relaxed_in": "r²SCAN", "starting_structure": "a measured one from the Crystallography Open Database"}, "values": {"mean_charges_e": {"Lu": 2.25, "Ge": 2.48, "O": -1.38}, "charges_of_unlike_sites_e": {"O1": -1.34, "O2": -1.36, "O3": -1.37, "O4": -1.37, "O5": -1.37, "O6": -1.37, "O7": -1.4, "O8": -1.37, "O9": -1.44}, "mean_basin_volumes_Å3": {"Lu": 12.4, "Ge": 7.6, "O": 15.4}}, "ground_state": {"method": "r²SCAN", "program": "our DFT code", "energy_above_hull_meV_per_atom": 14, "magnetic_order": "none"}, "run_times": {"this_property": ["Our DFT code, r²SCAN single point with Bader charges (54 atoms, 54 k-points): 38 s on 16 vCPUs (AMD EPYC)."]}}